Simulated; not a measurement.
{"formula": "CoPd5Se", "space_group": "P4/mmm", "property": "electric field gradients and quadrupole couplings", "method": {"name": "r²SCAN", "program": "dft", "known_error": "In our tests on 74 crystals, none a known magnet or with a U, 83 quadrupole couplings lay typically 10% from the measured ones, but small ones can be far off, and in four salts with nearly degenerate d orbitals Fe's Mössbauer splittings were mostly 1.6 to 3 times too large."}, "notes": ["The gradients are for atoms at rest. Vzz is the tensor's principal value of largest size. A coupling is the size of eQVzz/h, for the isotope's tabulated quadrupole moment Q (Stone, IAEA, INDC(NDS)-0833, 2021). A site's number counts its element's sites in the structure's order.", "The gradients are those of the magnetic state, whose order, uneven filling of the orbitals or slight distortion can give a site a gradient or an asymmetry that the structure's symmetry forbids. Where it makes a site's atoms differ, the largest is given. An NQR line leaves out the hyperfine field of that order, which would split it.", "The remaining notes are on the crystal's structure and ground state.", "r²SCAN can give a metal moments that are too large, or that the real one lacks, and can choose the wrong order."], "caution": "Some of these results are doubtful; see the notes after them.", "values": {"sites": {"Co": {"Vzz_1e21_V_per_m2": -1.27, "asymmetry": 0.0, "Vzz_axis": "along c", "isotope": "59Co", "quadrupole_coupling_size_MHz": 12.9, "highest_NQR_line_MHz": 2.76}, "Pd1": {"Vzz_1e21_V_per_m2": null}, "Pd2": {"Vzz_1e21_V_per_m2": null}, "Se": {"Vzz_1e21_V_per_m2": 0.73, "asymmetry": 0.0}}}, "structure": {"cell": {"a": 3.947, "c": 7.022}, "sites": [["Co", "1a", 0, 0, 0], ["Pd", "1c", 0.5, 0.5, 0], ["Pd", "4i", 0, 0.5, 0.2687], ["Se", "1d", 0.5, 0.5, 0.5]], "relaxed_in": "r²SCAN", "starting_structure": "a calculated one from the Open Quantum Materials Database"}, "ground_state": {"method": "r²SCAN", "program": "dft", "energy_above_hull_meV_per_atom": 15, "magnetic_order": "antiferromagnetic"}, "notes_on_the_results": {"notes": ["In 10²¹ V/m², Vzz comes out as −1.22 (asymmetry 0.00) at Pd1 and −2.76 (asymmetry 0.97) at Pd2. That isn't given as a value, since it's what is left of large parts that cancel, on which our codes have disagreed.", "By Löwdin's projections, Co's d orbitals hold 7.44 electrons, and dxy + dx²−y² − (dxz + dyz)/2 − dz² is −0.05, with z along the axis of Vzz. These counts move charge from anions to cations, so they compare only between sites with like neighbours, and to about 0.03 electron. A positive imbalance makes Vzz more positive, but uneven p orbitals, which aren't counted, often outweigh it.", "At Se, a coarser mesh of k-points may change the gradient by up to a quarter, or by 0.04 × 10²¹ V/m² where it is small.", "Where the asymmetry is near 1, Vzz's sign and axis say little."]}, "run_times": {"this_property": ["r²SCAN single point with electric field gradients, 2 runs (14 atoms, spin-polarised): 29 s (864 k-points) and 42 s (392 k-points) on 16 vCPUs.", "r²SCAN single point (14 atoms, 392 k-points, spin-polarised): 35 s on 16 vCPUs (AMD EPYC).", "Together these used 28 vCPU-minutes."]}}